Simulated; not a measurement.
{"formula": "AgIn(BF4)2", "space_group": "P-3", "property": "spin–orbit splittings at the band edges", "method": {"name": "r²SCAN with spin–orbit coupling", "program": "dft", "known_error": "In our tests on 11 semiconductors with no atom heavier than tellurium, r²SCAN's split-off energies were typically 5% under the measured ones (in Carrier and Wei, arXiv:cond-mat/0403409), while its gaps are usually too narrow, and its spin splittings have had only one test against measurement (Sakano et al., arXiv:1205.3005)."}, "notes": ["The bands, and so the gap, were made self-consistent with spin–orbit coupling, with no atom moved.", "The crystal has an inversion, which with time reversal keeps every level twofold, so no band's spins are split.", "The remaining notes are on the crystal's structure and ground state.", "r²SCAN puts Cu's and Ag's filled d levels too high, so such a compound's gap is typically 1 to 2 eV too narrow, and can close."], "values": {"r²SCAN_gap_without_the_coupling_eV": 4.04, "r²SCAN_gap_with_the_coupling_eV": 3.94, "valence_top_at": "M", "conduction_bottom_at": "A", "valence_spin_splitting_meV": 0, "valence_spin_splitting_coefficient_α_eV_Å": 0, "conduction_spin_splitting_meV": 0, "conduction_spin_splitting_coefficient_α_eV_Å": 0}, "structure": {"cell": {"a": 5.005, "c": 8.287}, "sites": [["Ag", "1a", 0, 0, 0], ["In", "1b", 0, 0, 0.5], ["B", "2d", "1/3", "2/3", 0.2515], ["F", "2d", "1/3", "2/3", 0.422], ["F", "6g", 0.0707, 0.3995, 0.1975]], "relaxed_in": "r²SCAN", "starting_structure": "a calculated one from the Alexandria database"}, "ground_state": {"method": "r²SCAN", "program": "dft", "energy_above_hull_meV_per_atom": 48, "magnetic_order": "none"}, "notes_on_the_results": {"notes": ["Without the coupling, neither edge is a threefold level that lies clear of the other bands, so no split-off energy is given."]}, "run_times": {"this_property": ["r²SCAN+SOC single point with band energies (12 atoms, 75 k-points, with a search for the band edges over many further k-points): 6 s on 16 vCPUs (AMD EPYC)."]}}